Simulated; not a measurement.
{"formula": "AgCuS", "space_group": "Cmcm", "property": "point defect", "of": {"defect": "interstitial S"}, "method": {"name": "DD-RSH-CAM supercell at one k-point, with the atoms held where r²SCAN left them after a search in PBEsol, and corrected for its size", "program": "VASP 6.6.1, with our DFT code for the band gap and the permittivities, and pydefect 0.10.1 for the correction"}, "notes": ["Charges from 0 to −2 were calculated, in a supercell of 48 atoms whose images lie 10.4 Å apart. There, at one mean-value k-point, away from Γ, VASP relaxed nine defect structures with PBEsol, and then, with r²SCAN, the best at each charge that the defect held. A relaxation stops, often at its first step in the second functional, once it is predicted to gain under 4 meV more in the first or 8 meV in the second, and that gain is counted. One that runs out of steps may have up to 50 meV left. The size correction (after Kumagai and Oba) uses a static permittivity of 11.0 to 13.0 by axis, from our DFT code's perturbation theory with r²SCAN. That functional gives this crystal a direct gap of only 0.43 eV, so the permittivity is a rough one, from a coarse k-mesh that avoids the points of high symmetry.", "Only its likeliest places were calculated, so a lower one may have been missed. Only the nearest neighbours are listed, so longer bonds may be left out.", "The remaining notes are on the crystal's structure and ground state.", "r²SCAN puts Cu's and Ag's filled d levels too high, so such a compound's gap is typically 0.6 to 1.1 eV too narrow, and can close."], "caution": "Some of these results are doubtful; see the notes after them.", "values": {"host_band_gap_eV": 1.19, "stable_charges": [0, -2], "further_charges_may_be_stable": true, "transition_levels": [{"charges": "0/-2", "above_valence_band_eV": 1.18, "below_conduction_band_eV": 0.01}]}, "structure": {"cell": {"a": 3.93, "b": 6.767, "c": 8.273}, "sites": [["Ag", "4a", 0, 0, 0], ["Cu", "4c", 0, 0.4708, 0.25], ["S", "4c", 0, 0.8072, 0.25]], "relaxed_in": "r²SCAN", "starting_structure": "a measured one from the Crystallography Open Database"}, "ground_state": {"method": "r²SCAN", "program": "our DFT code", "energy_above_hull_meV_per_atom": 17, "magnetic_order": "none"}, "notes_on_the_results": {"notes": ["Those differ slightly, which adds to the error of any difference between the runs, and can by itself fail a check.", "VASP then ran DD-RSH-CAM on three of the defect's structures and on the perfect cell, with the atoms held. Those are the states that were stable in r²SCAN or might become so, and the hybrid hasn't tested any other charge. The valence-band top is the perfect cell's highest level, moved by r²SCAN's step from its k-point to the true top, and the gap of 1.2 eV is DD-RSH-CAM's by our DFT code. DD-RSH-CAM's share of exact exchange falls from 100% at short range to 10% at long range, which is the inverse of the crystal's electronic permittivity, and is half way between at 0.4 Å. In our tests DD-RSH-CAM gives Cu₂O its measured gap, but makes those of CuCl, CuBr and CuI 0.5 to 0.8 eV too wide.", "As the Fermi level rises through the gap, the defect's charge goes from 0 to −2. (0/−2) lies 1.18 eV above the valence-band top and 0.01 eV below the conduction-band bottom. It takes more than one electron at once (negative U), and there the charge −1 lies 0.25 eV higher. No positive state was found to be stable in the gap.", "Counting from the valence-band top, the study from r²SCAN's energies, in HSE06's gap of 1.0 eV, has (0/−2) at 0.77 eV. That puts (0/−2) 0.26 eV below HSE06's conduction-band bottom.", "At a charge of −2, it has 2 Cu at 2.27 Å and 3 Ag at 2.46 to 2.69 Å, and one Ag atom has moved 1.0 Å away from it. At a charge of 0, it has 1 S at 2.11 Å, 1 Cu at 2.27 Å and 1 Ag at 2.54 Å, and 2 Ag atoms have moved 1.1 Å off their sites.", "At a charge of 0 and −2 at least one starting structure didn't settle, or rearranged the whole cell, and is left out. No run was made at a positive charge, since the search stops where PBEsol shows no level of the defect's own for more holes, so such a state isn't ruled out. That near the conduction-band bottom, and at so high a charge, (0/−2) may not lie in the gap at all, given the error of the correction for the cell's size.", "Another form of this crystal is 1 meV per atom lower, so this one may be unstable to a distortion that this supercell can't hold.", "The remaining notes are on the crystal's structure and ground state.", "The crystal's relaxation began in space group Cmc2_1 with 6 atoms in the primitive cell, and ended within 0.03 Å of the higher symmetry of space group Cmcm."], "on_the_method": {"known_error": "This sort of defect wasn't checked systematically, but donors' levels deeper than 0.1 eV were 0.4 eV from measured ones on average, and anion vacancies' 0.2 eV."}}, "run_times": {"this_property": ["Our DFT code, r²SCAN DFPT permittivity and Born charges with their ground state (6 atoms, 384 k-points, further k-points of its own for the field's response): 49 s on 16 vCPUs (AMD EPYC).", "Our DFT code, RPA@r²SCAN dielectric matrix at one q-point with its ground state (6 atoms, 4 k-points, 987 empty bands, 150 eV screening cutoff): 13 s on 16 vCPUs (Intel Xeon).", "Our DFT code, DD-RSH-CAM single point (6 atoms, 144 k-points): 43 s on 16 vCPUs (Intel Xeon).", "Our DFT code, DD-RSH-CAM's screened stand-in single point with band energies (6 atoms, 144 k-points, bands at 4 k-points): 65 s on 16 vCPUs (Intel Xeon).", "Our DFT code, r²SCAN single point, 2 runs (6 atoms): 13 s (108 k-points) and 27 s (384 k-points) on 4 vCPUs (Intel Xeon).", "Our DFT code, HSE06 single point with band energies (6 atoms, 144 k-points, bands at 4 k-points): 51 s on 16 vCPUs (Intel Xeon).", "Our DFT code, r²SCAN single point with band energies (6 atoms, 180 k-points, bands at 4 k-points): 16 s on 4 vCPUs (Intel Xeon).", "Our DFT code, r²SCAN DFPT permittivity and Born charges with their ground state (6 atoms, 108 k-points): 10 min on 4 vCPUs (Intel Xeon).", "Our DFT code, r²SCAN DFPT Γ-point phonons with their ground state (6 atoms, 108 k-points): 4.6 min on 16 vCPUs (Intel Xeon).", "pydefect, finite-size charge corrections, 8 runs: 2 to 3 s each on 4 vCPUs (AMD EPYC), summing to 20 s.", "Its runs, timed or not, include those on the perfect crystal, and the semilocal search for the defect's structures."]}}